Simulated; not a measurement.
{"formula": "KEuMo2O8", "space_group": "P-1", "property": "magnetic ordering temperature, exchange couplings and magnons", "method": {"name": "r²SCAN+U (U = 5.4 eV on Eu) linear response, with a classical Monte Carlo", "program": "The DFT code and UppASD 6.0.2", "known_error": "Our tests had too few crystals with such spins to give its error."}, "notes": ["These values belong to the calculated collinear order, which may well not be the real one, and another order would have others.", "The spins are turned slightly, with all the electrons free to relax, and the energy is mapped on E = −Σ J e·e over pairs of unit vectors, so a positive J favours parallel spins.", "The response is on a k-mesh of 72 points, with 252 empty bands and a smearing of 0.05 eV.", "The Curie–Weiss temperature is much rougher than an ordering temperature, and can have the wrong sign where couplings compete.", "With the same couplings, quantum spins S would have mean-field and Curie–Weiss temperatures (S + 1)/S times as large as these classical ones.", "The model leaves out the spins' dipolar energy, which matters where they order at a few kelvin.", "With a U the couplings and magnons may still be too strong. Classical spins order too low, which can hide that in the temperature.", "The remaining notes are on the crystal's structure and ground state.", "r²SCAN puts Eu's filled 4f levels too high, which narrows the gap of a compound of divalent Eu or closes it, and its volume can be 5% too small. It also binds trivalent Eu too weakly, by about 0.6 eV for each Eu atom beyond its usual error, in our test against measurement.", "Beside the open 4f shell of trivalent Ce, Eu or Yb, the gap in r²SCAN usually opens at the 4f levels, and was 4 to 8 times too narrow in our tests on five oxides.", "r²SCAN can choose the wrong magnetic order, or give one to a crystal that really has none."], "caution": "Some of these results are doubtful; see the notes after them.", "values": {"curie_temperature_K": null}, "structure": {"cell": {"a": 5.313, "b": 6.917, "c": 10.684, "alpha": 75.92, "beta": 76.66, "gamma": 67.43}, "sites": [["K", "2i", 0.1175, 0.1941, 0.0555], ["Eu", "2i", 0.1217, 0.6858, 0.5629], ["Mo", "2i", 0.3641, 0.5619, 0.2156], ["Mo", "2i", 0.3862, 0.0699, 0.671], ["O", "2i", 0.1163, 0.5626, 0.3702], ["O", "2i", 0.1697, 0.0885, 0.8177], ["O", "2i", 0.2076, 0.014, 0.5657], ["O", "2i", 0.2501, 0.5025, 0.096], ["O", "2i", 0.303, 0.1432, 0.3039], ["O", "2i", 0.3052, 0.6295, 0.7528], ["O", "2i", 0.4108, 0.8039, 0.1542], ["O", "2i", 0.4584, 0.3125, 0.5887]], "relaxed_in": "r²SCAN", "starting_structure": "a calculated one from the Materials Project"}, "ground_state": {"method": "r²SCAN", "program": "dft", "energy_above_hull_meV_per_atom": 0, "magnetic_order": "ferromagnetic", "kind_of_order_is_decided_in_this_method": false}, "notes_on_the_results": {"notes": ["None of the figures below is given as a value, since its Eu has the moment of the trivalent ion, whose real orbital moment cancels its spin, so that the real crystal may lack the model's spins on Eu.", "In this calculation it is an insulator. Its spins are Eu 6.00 μB, with what they induce around them.", "The chief couplings in meV, each with the first atom's number of such neighbours: Eu–Eu −0.07 (1 at 3.89 Å), 0.00 (1 at 3.98 Å), +0.04 (1 at 4.00 Å), +0.02 (2 at 5.31 Å), −0.02 (1 at 6.60 Å).", "All of one atom's couplings add up to: Eu −0.02 meV. The model fades them out between 7 and 14 Å, and each sum is of the faded ones, though the chief couplings are given whole. Couplings that aren't listed change these sums markedly.", "Cooled in UppASD, the model ends in a spiral or canted state, 0.07 meV per spin below this order. In that state the Eu–Eu pairs at 3.89 Å that are parallel in this order have a mean cosine of −1.00, and the Eu–Eu pairs at 3.98 Å that are parallel in this order have a mean cosine of −0.92.", "In a classical Monte Carlo (UppASD) the cooled state orders at 0.06 K, against 0.43 K in mean field. That state isn't the collinear order that was calculated. Couplings from small turns may not hold so far from the calculated order, so they suggest only that turning some spins would lower it. In one direction its order has next to no stiffness, since its layers or chains are hardly coupled or since couplings cancel, and a lone layer or chain of such spins never quite orders. So the Monte Carlo's figure is only an estimate: the temperature at which the order spreads across the finite sample that was simulated, or across one of its layers. Whether and where the real crystal orders would depend on its anisotropy and on quantum fluctuations, which are left out. The Curie–Weiss temperature is −0.08 K.", "In our tests this response put near neighbours' couplings up to about 4 meV too far in favour of the order that it started from. With couplings as weak as these, that can decide whether the order is stable, and raise its temperature and its magnons' energies and speeds.", "The remaining notes are on the crystal's structure and ground state.", "Its Eu has a moment of about 6 μB, which marks it as trivalent, or nearly so. The real trivalent ion has no moment in its ground state, since its orbital moment, which is left out here, cancels its spin. r²SCAN also puts its one empty majority-spin 4f level at or just above the Fermi level, which closes any real gap or makes it far too narrow.", "The magnetic order is undecided, since the lowest states are too close to rank with confidence."]}, "run_times": {"this_property": ["r²SCAN+U single point (24 atoms, 48 k-points, spin-polarised, light settings): 17 s on 16 vCPUs (AMD EPYC).", "r²SCAN+U single point with exchange couplings (24 atoms, 72 k-points, spin-polarised): 11 min on 16 vCPUs (AMD EPYC).", "UppASD, classical Heisenberg Monte Carlo temperature scan with the model's ground state (2 spins and 69 couplings per cell, supercells of some thousands of spins): 46 s on 16 vCPUs (AMD EPYC).", "Together these used 3.2 vCPU-hours."]}}